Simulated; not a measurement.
{"formula": "Sc4IrAu2Zn", "space_group": "R-3m", "property": "Mössbauer parameters", "of": {"nucleus": "193Ir"}, "method": {"name": "r²SCAN", "program": "dft", "known_error": "These runs use's own PAW data, which differ from the ground state's."}, "notes": ["Spin–orbit coupling is left out, which can move the gradients at and beside Ir and Au. In our tests it moved some heavy elements' by next to nothing, and Bi's in Bi₂Se₃ by over half."], "values": {"sites": {"Ir": {"isomer_shift_mm_per_s": 2.11, "quadrupole_splitting_mm_per_s": 0.81, "Vzz_1e21_V_per_m2": 5.26, "asymmetry": 0, "Vzz_axis": "along c (towards a neighbouring Sc)"}}}, "structure": {"cell": {"a": 4.714, "c": 23.075}, "sites": [["Sc", "6c", 0, 0, 0.1194], ["Sc", "6c", 0, 0, 0.3704], ["Ir", "3a", 0, 0, 0], ["Au", "6c", 0, 0, 0.2424], ["Zn", "3b", 0, 0, 0.5]], "relaxed_in": "r²SCAN", "starting_structure": "a calculated one from the Alexandria database"}, "ground_state": {"method": "r²SCAN", "program": "dft", "energy_above_hull_meV_per_atom": 18, "magnetic_order": "none"}, "notes_on_the_results": {"notes": ["The parameters are for atoms at rest. Velocities are for the γ ray of 73 keV. The splitting has the sign of eQVzz, for the ground level's tabulated quadrupole moment Q of +751 mb (Stone, IAEA, INDC(NDS)-0833, 2021).", "By Löwdin's projections in the DFT code, Ir's d orbitals hold 8.20 electrons, and dxy + dx²−y² − (dxz + dyz)/2 − dz² is +0.01, with z along the axis of Vzz. These counts move charge from anions to cations, so they compare only between sites with like neighbours, and to about 0.03 electron. A positive imbalance makes Vzz more positive, but uneven p orbitals, which aren't counted, often outweigh it.", "The isomer shift is against Ir metal, from the density at the nucleus by a straight line that is fitted to the measured shifts of 7 sites. So few sites make the known error itself unsure, and five of them are complex ions, which we calculated in salts of our own choice."]}, "run_times": {"this_property": ["r²SCAN single point with electric field gradients (8 atoms, 2,916 k-points): 42 s on 4 vCPUs (AMD EPYC).", "r²SCAN single point with electric field gradients on a coarser k-mesh as a check (8 atoms, 1,372 k-points): 70 s on 4 vCPUs (Intel Xeon).", "r²SCAN single point (8 atoms, 784 k-points): 28 s on 4 vCPUs (AMD EPYC).", "Together these used 9.3 vCPU-minutes."]}}